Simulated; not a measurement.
{"material": "amorphous SiO₂/largely crystalline HfO₂ with an oxide layer of 75% Sr and 25% Ho", "family": "dipole layers between amorphous silica and largely crystalline hafnia", "design": {"dopant": "Sr", "codopant": "Ho", "share": 25}, "added_cations_1e14_per_cm2": {"Ho": 1.81, "Sr": 5.44}, "method": "Learned potentials made this structure. NEP89 quenched the two films, and PET-MAD relaxed them, and then, with every mass set to 25 u, melted the middle of the stack at 5000 K, held it at 3200 K for 4.5 ps, cooled it to 1400 K in 9 ps and then to 100 K, and relaxed it. r²SCAN in our DFT code at 500 eV (PAW, Γ point, dipole correction) then relaxed it for up to 12 steps, towards 0.12 eV/Å. Atoms tagged 0 stayed where the potentials put them, and those tagged 2 moved as one body. The undoped stacks' and crystalline oxides' values were calculated beforehand in our DFT code, with the same PAW files. A threshold shift is the vacuum step of a blank, which is the same stack with a layer of HfO₂, less this stack's. The learned potential is poor for open 4f shells, so it melted Y in place of Ho, and only the DFT relaxation tells the two apart. There Ho is trivalent, with its 4f electrons held in the core, so their levels are left out of the gap.", "check_against_measurements": "This method missed its check: for six elements, differences between mean shifts were 0.32 V off, where 0.25 was allowed and predicting no change gives 0.44. That supports a large change's direction, and not its size. The other quantities are unchecked. No measured shift was compared for Ho. Measured with Sr alone, in other stacks: the most negative of five caps of unknown dose (Kirsch et al., Applied Physics Letters, 2008), whose shifts were 0.25 to 0.6 V in size (Sivasubramani et al., VLSI Symposium 2007).", "limits": "There is no silicon channel, gate metal or fixed charge, and the layer was put at the interface by hand. The potentials have no explicit long-range electrostatics. PET-MAD's energies favour large dipoles more than r²SCAN's do, so it probably exaggerates differences between layers. The slab's free faces can set its gap. The melt's height is fixed by an assumed volume for each oxide, which the added thickness mostly repeats.", "note": "This is one small glass. Its step scatters from glass to glass by 0.6 to 1.2 V, depending on the layer, so only the mean of many is a prediction. A state's shares are as our DFT code divides it among the atoms, and another division would give other shares.", "caution": "Some of these results are doubtful; see the notes after them.", "zero_of_the_shifts": "The blank only adds HfO₂ to HfO₂, which should shift nothing, yet its vacuum step lies 0.26 ± 0.05 V from that of the stack with no layer, for an unknown cause. So the zero of these shifts is unsure by about that much, and those from the blank were mostly more negative than the measured ones.", "threshold_shift_of_all_cells_V": {"mean": -0.954, "standard_error": 0.081, "cells": 128, "mean_from_the_stack_with_no_layer": -0.689}, "r2SCAN": {"vacuum_step_hafnia_less_silica_eV": -0.276, "slab_gap_eV": 4.051, "highest_filled_state_shares": {"O": 0.95, "Si": 0.0, "Hf": 0.04, "Sr": 0.0, "Ho": 0.0}, "lowest_empty_state_shares": {"O": 0.64, "Si": 0.17, "Hf": 0.05, "Sr": 0.14, "Ho": 0.01}, "threshold_shift_V": -1.106, "largest_force_left_eV_per_angstrom": 0.715, "dopants": {"Ho": {"effective_coordination_number": 5.71, "oxygen_bond_angstrom": 2.242, "share_of_its_oxygens_on_Si": 0.1, "share_of_its_oxygens_on_Hf": 0.8}, "Sr": {"effective_coordination_number": 4.7, "oxygen_bond_angstrom": 2.494, "share_of_its_oxygens_on_Si": 0.6, "share_of_its_oxygens_on_Hf": 0.35}}, "Si_O_Si_bridges": 42, "oxygens_on_one_Si": 11, "O_O_bonds": 0}, "structure_from_the_learned_potentials": {"cell_angstrom": [10.5, 10.5, 29.0], "elements": "O O O O O O O O Si O Si O O O Si O Si O O Si O Si O O Si Si Si O O O Si O O O Si O Si O O O Si O O O O O O O O Si Si Si Si O Si O O O O Si O O Si O Si O Si O O O Si Si Hf O O Hf Hf O O O O Hf O O O O O Hf O Hf O O O O Hf O O Hf O Hf O Hf O O O O O O Hf O O O O Hf Hf Hf O Hf O O Hf O O O Hf O Hf O O O Hf Hf O O Hf O Hf O O O Hf O Hf O O O Sr O Sr O Sr Ho Sr Sr O Sr O Ho O O O", "tags": "00101010110110110010100000011110010101010110100010100010111100111010101121212222121221211112112121121212221122221211212211212212212211211112121111111111111111111", "positions_angstrom": [[5.346, 7.885, 5.42], [6.791, 5.822, 5.82], [5.921, 0.551, 10.127], [0.037, 2.566, 6.636], [4.328, 5.353, 14.074], [3.437, 4.273, 8.055], [5.646, 6.058, 11.641], [1.665, 0.792, 5.667], [1.976, 10.168, 11.805], [6.453, 0.993, 14.108], [1.586, 2.216, 6.43], [7.257, 5.039, 9.818], [8.609, 0.001, 10.111], [2.336, 8.826, 7.166], [7.18, 10.3, 9.323], [1.683, 3.298, 9.88], [7.77, 0.373, 6.268], [4.191, 5.452, 5.796], [6.374, 3.598, 13.976], [1.474, 7.513, 7.642], [5.218, 2.225, 12.066], [8.383, 5.905, 6.09], [7.542, 0.557, 7.864], [5.347, 9.317, 7.616], [9.937, 8.491, 5.88], [5.214, 8.133, 8.731], [2.143, 9.734, 5.805], [2.71, 6.7, 11.602], [6.992, 8.908, 13.991], [4.083, 8.096, 9.857], [9.45, 0.77, 11.296], [5.153, 6.782, 7.815], [8.458, 3.424, 7.955], [0.772, 4.156, 12.07], [2.932, 2.97, 8.87], [0.491, 0.374, 11.699], [5.375, 6.476, 6.218], [6.786, 6.251, 14.723], [8.534, 5.994, 7.715], [1.834, 9.056, 10.642], [9.028, 3.075, 6.457], [2.246, 9.56, 13.243], [9.885, 4.671, 9.723], [8.937, 9.77, 5.969], [8.371, 5.72, 12.191], [9.098, 7.178, 5.343], [3.725, 9.862, 5.364], [1.899, 6.135, 6.863], [8.493, 0.37, 12.574], [8.52, 4.809, 8.825], [6.326, 7.863, 15.127], [2.922, 4.879, 6.624], [5.168, 9.394, 5.987], [10.449, 7.977, 7.334], [7.7, 10.431, 13.95], [0.84, 8.941, 5.101], [6.665, 8.689, 9.442], [9.67, 2.338, 10.872], [8.716, 0.151, 15.136], [0.231, 3.617, 10.67], [6.382, 10.398, 5.554], [2.355, 1.893, 7.816], [2.547, 7.652, 10.353], [4.174, 2.488, 9.765], [5.47, 2.223, 13.697], [8.192, 1.866, 5.76], [4.673, 1.338, 10.807], [2.261, 3.598, 5.832], [1.707, 7.034, 9.145], [8.988, 4.465, 5.605], [7.108, 5.65, 11.309], [5.721, 4.921, 14.746], [4.012, 2.506, 23.474], [6.958, 9.716, 18.389], [2.724, 4.259, 23.844], [5.714, 7.918, 18.514], [1.347, 4.258, 22.374], [0.225, 9.508, 22.078], [8.005, 6.001, 21.884], [7.999, 9.503, 21.883], [1.722, 4.308, 20.189], [4.009, 9.506, 23.475], [4.58, 6.156, 18.161], [5.478, 6.007, 22.076], [5.163, 7.756, 23.895], [4.21, 4.253, 19.781], [2.751, 9.506, 21.892], [5.688, 4.284, 18.376], [1.667, 7.761, 20.311], [8.513, 6.354, 16.441], [9.42, 4.257, 19.791], [7.969, 7.755, 23.836], [6.89, 0.864, 20.288], [6.92, 2.48, 18.2], [1.346, 7.759, 22.376], [9.691, 6.275, 18.074], [2.718, 0.756, 23.846], [3.065, 9.528, 19.776], [4.189, 7.804, 19.984], [4.015, 6.006, 23.472], [9.434, 0.767, 19.962], [6.598, 4.258, 22.369], [4.178, 0.804, 20.098], [10.41, 7.759, 23.899], [5.165, 4.257, 23.897], [2.721, 7.759, 23.848], [1.76, 9.363, 18.258], [1.752, 2.444, 18.297], [9.258, 9.506, 23.467], [2.755, 6.01, 21.891], [0.227, 2.509, 22.078], [5.474, 9.509, 22.079], [1.806, 6.273, 18.199], [9.26, 2.508, 23.468], [5.623, 0.789, 18.713], [0.463, 0.714, 18.359], [5.161, 0.758, 23.899], [3.015, 2.557, 19.802], [7.968, 0.759, 23.832], [10.408, 0.757, 23.896], [0.443, 7.83, 18.721], [4.086, 2.23, 14.459], [7.971, 4.26, 23.845], [6.881, 7.718, 20.141], [6.591, 0.758, 22.367], [8.001, 2.515, 21.884], [8.379, 9.553, 19.775], [0.23, 6.009, 22.083], [10.412, 4.256, 23.898], [1.637, 0.71, 20.169], [1.344, 0.758, 22.374], [9.259, 6.005, 23.47], [9.636, 2.321, 17.994], [7.158, 5.821, 18.151], [6.594, 7.758, 22.366], [4.509, 9.586, 18.203], [3.084, 6.03, 19.768], [4.369, 2.369, 17.989], [9.76, 9.446, 18.165], [2.753, 2.504, 21.892], [8.339, 5.939, 19.805], [5.475, 2.509, 22.079], [8.366, 2.512, 19.717], [6.869, 4.266, 20.18], [9.005, 4.563, 15.864], [4.748, 7.968, 15.122], [0.362, 9.559, 15.016], [1.117, 0.816, 16.402], [8.157, 2.355, 16.072], [9.432, 7.751, 20.103], [3.204, 6.141, 16.154], [0.47, 4.267, 18.023], [3.329, 4.445, 12.04], [4.425, 7.944, 12.759], [3.35, 0.523, 11.303], [10.092, 5.325, 13.78], [1.747, 4.179, 16.133], [2.729, 2.301, 16.25], [9.865, 7.27, 15.364], [5.54, 4.451, 16.286], [6.972, 7.905, 16.596]]}, "structure_after_r2SCAN": {"cell_angstrom": [10.5, 10.5, 29.0], "elements": "O O O O O O O O Si O Si O O O Si O Si O O Si O Si O O Si Si Si O O O Si O O O Si O Si O O O Si O O O O O O O O Si Si Si Si O Si O O O O Si O O Si O Si O Si O O O Si Si Hf O O Hf Hf O O O O Hf O O O O O Hf O Hf O O O O Hf O O Hf O Hf O Hf O O O O O O Hf O O O O Hf Hf Hf O Hf O O Hf O O O Hf O Hf O O O Hf Hf O O Hf O Hf O O O Hf O Hf O O O Sr O Sr O Sr Ho Sr Sr O Sr O Ho O O O", "tags": "00101010110110110010100000011110010101010110100010100010111100111010101121212222121221211112112121121212221122221211212211212212212211211112121111111111111111111", "positions_angstrom": [[5.346, 7.885, 5.42], [6.791, 5.822, 5.82], [5.976, 0.547, 10.142], [0.037, 2.566, 6.636], [4.513, 6.016, 13.909], [3.437, 4.273, 8.055], [5.513, 6.238, 11.302], [1.665, 0.792, 5.667], [2.026, 10.336, 11.739], [6.698, 1.745, 14.171], [1.586, 2.216, 6.43], [7.24, 4.93, 9.802], [8.665, 0.007, 10.106], [2.336, 8.826, 7.166], [7.219, 10.302, 9.334], [1.766, 3.389, 9.916], [7.77, 0.373, 6.268], [4.191, 5.452, 5.796], [6.505, 4.309, 13.482], [1.474, 7.513, 7.642], [5.419, 2.41, 11.911], [8.383, 5.905, 6.09], [7.542, 0.557, 7.864], [5.347, 9.317, 7.616], [9.937, 8.491, 5.88], [5.214, 8.133, 8.731], [2.143, 9.734, 5.805], [2.562, 6.96, 11.686], [7.22, 9.628, 13.819], [4.061, 8.145, 9.831], [9.512, 0.958, 11.166], [5.153, 6.782, 7.815], [8.458, 3.424, 7.955], [0.697, 4.354, 12.016], [2.932, 2.97, 8.87], [0.514, 0.518, 11.697], [5.375, 6.476, 6.218], [6.949, 6.971, 14.292], [8.534, 5.994, 7.715], [1.872, 9.276, 10.518], [9.028, 3.075, 6.457], [2.316, 9.7, 13.156], [9.933, 4.798, 9.644], [8.937, 9.77, 5.969], [8.301, 6.432, 11.764], [9.098, 7.178, 5.343], [3.725, 9.862, 5.364], [1.899, 6.135, 6.863], [8.485, 1.008, 12.408], [8.52, 4.809, 8.825], [6.582, 8.52, 14.872], [2.922, 4.879, 6.624], [5.168, 9.394, 5.987], [10.449, 7.977, 7.334], [7.89, 11.131, 13.873], [0.84, 8.941, 5.101], [6.678, 8.687, 9.434], [9.801, 2.438, 10.575], [9.023, 0.853, 14.948], [0.285, 3.76, 10.596], [6.382, 10.398, 5.554], [2.355, 1.893, 7.816], [2.508, 7.808, 10.349], [4.238, 2.458, 9.636], [5.711, 2.835, 13.476], [8.192, 1.866, 5.76], [4.778, 1.446, 10.773], [2.261, 3.598, 5.832], [1.689, 7.107, 9.168], [8.988, 4.465, 5.605], [7.024, 5.945, 11.064], [5.984, 5.593, 14.431], [4.716, 3.324, 23.236], [7.572, 10.479, 18.107], [3.427, 5.077, 23.606], [6.294, 8.719, 18.262], [2.05, 5.076, 22.137], [0.928, 10.326, 21.84], [8.708, 6.819, 21.646], [8.702, 10.321, 21.645], [2.396, 5.114, 19.958], [4.712, 10.324, 23.237], [5.16, 6.946, 17.9], [6.181, 6.825, 21.839], [5.867, 8.574, 23.658], [4.868, 5.052, 19.54], [3.454, 10.324, 21.654], [6.279, 5.054, 18.08], [2.322, 8.604, 20.066], [9.01, 7.079, 16.152], [10.06, 5.102, 19.634], [8.672, 8.573, 23.598], [7.55, 1.66, 20.013], [7.547, 3.284, 17.919], [2.05, 8.577, 22.138], [10.276, 7.059, 17.746], [3.422, 1.574, 23.608], [3.687, 10.341, 19.534], [4.835, 8.617, 19.745], [4.718, 6.824, 23.234], [10.062, 1.573, 19.702], [7.301, 5.076, 22.132], [4.854, 1.597, 19.862], [11.113, 8.577, 23.662], [5.868, 5.075, 23.659], [3.424, 8.577, 23.61], [2.343, 10.193, 18.02], [2.366, 3.2, 18.142], [9.961, 10.324, 23.229], [3.458, 6.828, 21.653], [0.93, 3.327, 21.84], [6.177, 10.326, 21.842], [2.382, 7.068, 18.044], [9.963, 3.325, 23.23], [6.26, 1.583, 18.44], [1.057, 1.528, 18.189], [5.864, 1.576, 23.661], [3.706, 3.338, 19.58], [8.671, 1.577, 23.594], [11.111, 1.575, 23.658], [1.043, 8.626, 18.504], [4.29, 3.0, 14.163], [8.674, 5.078, 23.607], [7.53, 8.51, 19.861], [7.294, 1.576, 22.129], [8.705, 3.333, 21.646], [8.985, 10.352, 19.514], [0.933, 6.827, 21.845], [11.115, 5.074, 23.66], [2.302, 1.496, 19.962], [2.048, 1.576, 22.136], [9.962, 6.823, 23.232], [10.265, 3.226, 17.829], [7.757, 6.534, 17.878], [7.297, 8.576, 22.128], [5.107, 10.394, 17.951], [3.748, 6.841, 19.542], [4.966, 3.152, 17.758], [10.349, 10.24, 17.9], [3.456, 3.322, 21.654], [8.939, 6.744, 19.544], [6.178, 3.326, 21.841], [8.97, 3.353, 19.482], [7.514, 5.053, 19.928], [9.289, 5.407, 15.264], [5.01, 8.686, 14.923], [0.676, 10.284, 14.985], [1.51, 1.706, 16.181], [8.967, 3.129, 15.826], [10.066, 8.547, 19.857], [3.572, 6.95, 15.963], [1.153, 5.076, 18.022], [3.311, 4.709, 12.186], [4.541, 8.199, 12.603], [3.441, 0.675, 11.321], [10.226, 6.335, 13.131], [2.245, 4.938, 16.055], [3.19, 3.092, 16.089], [10.183, 8.068, 14.968], [5.998, 5.131, 15.978], [7.341, 8.521, 16.293]]}, "notes_on_the_results": {"known_limit": "Where our DFT code holds a lanthanide's 4f shell in the core, it uses pslibrary's PAW files with an added f projector. That projector was set by agreement with VASP, so a repeat in VASP isn't wholly independent. "}, "run_times": ["melt and quench of 2 cells with the learned potential PET-MAD, 64 runs (161 atoms): 2,515 to 6,656 s each on 4 vCPUs (AMD EPYC, Intel Xeon).", "r²SCAN relaxation in our DFT code, 128 runs (161 atoms): 128 to 1,848 s each on 16 vCPUs (AMD EPYC, Intel Xeon).", "HSE06 single point in our DFT code, 4 runs (161 atoms): 502 to 836 s each on 16 vCPUs (AMD EPYC, Intel Xeon)."]}